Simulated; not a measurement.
{"formula": "CaMgCdF6", "space_group": "P4_2nm", "property": "relaxed structure and formation energy", "method": {"name": "r²SCAN", "program": "dft", "known_error": "On oxides and halides in our tests, it missed measured formation enthalpies by 0.07 eV per atom and volumes by 1% on average. Its competing phases and elements may have used any of our builds. Put on one zero, their energies agreed within 0.13 meV per atom in nine of ten, but about one magnetic run in fifty ended in another state."}, "notes": ["A learned potential took the relaxation's first steps, and DFT finished it. No distortion of lower symmetry was looked for, except any that an order of spins or orbitals brings, so the crystal may be unstable against one.", "The hull is built from a list of measured and predicted phases of these elements, in the same method. Most of those were relaxed by a learned potential and then loosely by DFT, which in a few left the potential's cell as it was.", "A label such as F1 counts that element's sites, in the structure's order.", "The formation energy is relative to fcc Ca, hcp Mg, hcp Cd and F₂ molecules.", "Our list of phases has no other structure of this formula, so none was compared.", "The gap of a halide in r²SCAN is typically 25 to 35% too narrow, by our tests."], "values": {"formation_energy_eV_per_atom": -3.47, "energy_above_hull_meV_per_atom": 56, "cohesive_energy_eV_per_atom": 4.6, "band_gap_eV": 5.72, "gap_is_direct": false, "least_direct_gap_eV": 5.91, "density_g_per_cm3": 3.88, "volume_Å3_per_atom": 13.84, "magnetic_order": "none", "dimensions_of_bonding": 3, "is_polar": true, "nearest_neighbours_Å": {"Mg–F": 2.0, "Cd–F": 2.21, "Ca–F": 2.23}, "neighbours": {"Ca": "6 F (2 at 2.23, 2 at 2.26 and 2 at 2.27 Å) [CaF₆ octahedron, angles 71 to 102°]", "Mg": "6 F (4 at 2.00 and 2 at 2.01 Å) [MgF₆ octahedron, angles 81 to 99°]", "Cd": "6 F (2 at 2.21 and 4 at 2.25 Å) [CdF₆ octahedron, angles 71 to 102°]", "F1": "1 Mg at 2.00 Å, 1 Ca at 2.23 Å and 1 Cd at 2.25 Å", "F2": "1 Mg at 2.01 Å, 1 Cd at 2.21 Å and 1 Ca at 2.27 Å", "F3": "1 Mg at 2.00 Å, 1 Cd at 2.25 Å and 1 Ca at 2.26 Å"}, "shortest_distances_of_other_pairs_Å": {"Ca–Cd": 3.33, "Ca–Mg": 3.36, "Mg–Cd": 3.36}, "lowest_mixture_of_other_formulas": [{"formula": "CaF2", "space_group": "Fm-3m", "share_of_atoms": 0.333, "formation_energy_eV_per_atom": -4.245, "structure_is_from": "the Materials Project"}, {"formula": "CdF2", "space_group": "Fm-3m", "share_of_atoms": 0.333, "formation_energy_eV_per_atom": -2.495, "structure_is_from": "the Materials Project"}, {"formula": "MgF2", "space_group": "P4_2/mnm", "share_of_atoms": 0.333, "formation_energy_eV_per_atom": -3.835, "structure_is_from": "the Materials Project"}], "energy_above_that_mixture_meV_per_atom": 56}, "structure": {"cell": {"a": 4.977, "c": 10.057}, "sites": [["Ca", "2a", 0, 0, 0], ["Mg", "2a", 0, 0, 0.3342], ["Cd", "2a", 0, 0, 0.6686], ["F", "4c", 0.1845, 0.1845, 0.4859], ["F", "4c", 0.1867, 0.1867, 0.1834], ["F", "4c", 0.2157, 0.2157, 0.8334]], "relaxed_in": "r²SCAN", "before_relaxation": {"source": "a calculated one from the Alexandria database", "space_group": "P4_2nm", "cell": {"a": 5.047, "c": 10.211}, "sites": [["Ca", "2a", 0, 0, 0], ["Mg", "2a", 0, 0, 0.3355], ["Cd", "2a", 0, 0, 0.6695], ["F", "4c", 0.1849, 0.1849, 0.4868], ["F", "4c", 0.1857, 0.1857, 0.1832], ["F", "4c", 0.2153, 0.2153, 0.8348]]}}, "notes_on_the_results": {"notes": ["Through its 6 F, Ca shares edges with 1 Mg and 1 Cd, and corners with 4 Mg and 4 Cd. Through its 6 F, Mg shares edges with 1 Ca and 1 Cd, and corners with 4 Ca and 4 Cd. Through its 6 F, Cd shares edges with 1 Ca and 1 Mg, and corners with 4 Ca and 4 Mg.", "No moments survive from a start with parallel spins.", "The band gap is indirect, from R to Γ. The least direct gap lies at Γ."]}, "run_times": {"relaxation_and_ground_state": ["The learned potential PET-MAD, first guess at the structure, which DFT may not use (18 atoms): 10 s on 4 vCPUs (AMD EPYC).", "r²SCAN single point, 2 runs (18 atoms): 26 s (75 k-points, spin-polarised) and 26 s (144 k-points) on 4 vCPUs (Intel Xeon).", "r²SCAN relaxation (18 atoms, 75 k-points, 4 steps): 8 s on 16 vCPUs (AMD EPYC).", "r²SCAN single point with band energies (18 atoms, 75 k-points, bands at 46 k-points): 12 s on 16 vCPUs (Intel Xeon).", "r²SCAN single point with band energies, 4 runs (18 atoms, 75 k-points): from 19 s (bands at 4 k-points) to 25 s (bands at 15 k-points) on 4 vCPUs (Intel Xeon), summing to 89 s.", "Together these used 15 vCPU-minutes."]}}